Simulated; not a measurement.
{"film": "Rh", "face": "Rh(211)", "precursor": "Rh(acac)(cod)", "co_reactants": ["CH3OH"], "abbreviations": {"Hacac": "acetylacetone (enol), C5H8O2", "acac": "acetylacetonate, C5H7O2", "cod": "1,5-cyclooctadiene, C8H12"}, "about": "A calculated cycle of thermal atomic layer deposition (ALD), in growth on one face of the film itself, so it says nothing of nucleation on another material. Its values are calculated, and use a measurement only where they say so. The precursor and the process may never have been tried, and volatility wasn't calculated. * marks an adsorbed species, (g) a gas and (s) a solid. Formulas show which atoms are joined, and no multiple bonds.", "caveat": "In rev-vdW-DF2's tests of this slab with Cl, CO and an adatom, a finer k-mesh than the energies' moved an energy of adsorption by up to 0.02 eV (1.3%), a wider cell (where the site was the same) by 0.006 eV (0.4%), and more held layers by 0.03 eV (1.7%), where the percentages are of those energies' mean size. The clean slab has no moment in rev-vdW-DF2, but r²SCAN+rVV10 has a magnetic state that is 2 meV an atom lower, which isn't used.", "series": ["Thermal ALD on Rh(211) with CH3OH, in which the metal's precursor changes", "Thermal ALD on Rh(211) from Rh(acac)(cod), in which the co-reactant changes", "Thermal ALD from Rh(acac)(cod) and CH3OH, in which the film or its face changes"], "conditions": "Rh(acac)(cod) at 10 Pa for 2 s, then CH3OH at 100 Pa for 10 s, each followed by 5 s in vacuum.", "method": {"slab": "The slab was cut from the crystal at rev-vdW-DF2's lattice (a = 3.811 Å), and is 8.4 Å thick, with its lowest 50% of atoms held. It has (111) terraces three atoms wide, between (100) steps.", "dft": "Plane-wave PAW DFT in our DFT code. Each adsorbed fragment and each step was calculated alone on a slab about 11 to 14 Å wide. Learned potentials proposed poses and paths, and rev-vdW-DF2 gave the structures and the adsorbates' harmonic vibrations. r²SCAN+rVV10, optB88-vdW and RPBE are single points on those. optB88-vdW is close kin to rev-vdW-DF2, so their agreement shows little. RPBE has no dispersion, and can leave a molecule unbound on those structures, which acts as a false barrier to its landing, so its kinetics means little for bulky precursors.", "network": "The steps were listed by rule: the loss of each ligand, the scissions of small fragments, chosen transfers of H and of ligands, and the ways to volatile products. A step outside that list may be faster. A metal complex or silane that any of our cycles doses is taken only in the pose in which it lands, even where a step makes it on the face. Some have a form that is lower by 0.2 to about 2 eV, so such a step can be far too slow. A larger ligand breaks down only by the one or two routes that a rough search with the learned potential PET-MAD found easiest, and takes H in one order. That choice matters: for one Ru precursor, adding other cycles' carbon fragments cut the growth 7 to 600 times, and the precursor's own deposition thousands of times.", "rates": "Harmonic transition-state theory, on the adsorbates' own modes less a saddle's lowest, with those under 50 cm⁻¹ raised to that, and ideal gases with their full entropy. There's no tunnelling, and equivalent paths count once. Diffusion and a molecule's landing in its adsorbed state are assumed to have no barrier. An atom joins or leaves a solid, with no barrier, as a bare adatom. On a flat face a lone one usually lies well above the solid, so the last ligand may leave more easily at a real step or island. A metal atom can also do so with one of the face's O, as at a kink, and in a further run with one halogen. Either can give etching, which may or may not be real. Where DFT's layers of a compound film's own elements, or of Al or Zn, gather into islands, atoms also pass straight between those and the solids, which can speed etching as well as growth, though a step's values are a lone adatom's. Other atoms first have to leave theirs.", "simulation": "Our own mean-field rate equations, with 15 sites a nm² and nothing fitted to measurements, ran from the clean face for up to 100 cycles. Residues can go on building up for thousands, so even a growth that isn't marked as still changing may later fall, or stop. By-products never return, one with a metal, Si or B but no C or H leaves no faster than its vapour pressure in that functional allows (where it isn't also a reactant, and the calculated solids and 100 Pa of O2 can make it up; RPBE's is often many powers of ten above the others', and can give false etching), and the face keeps its structure. In a cycle, residues stay on top and block the face, and a solid that their chemical potentials favour is only noted. The precursor was also run by itself, on the steps that all its cycles on this face share, and once more with its metal's carbides, nitrides, oxides and phosphides free to grow and one atomic layer of the film within reach. Any carbon of its own can also become graphite, with no barrier, in a third such run, and in no other. In those three its own O, and its N except on a nitride, are crowded as its other fragments are. No other solid has a surface of its own, so the model can miss the growth of an oxide that ends a real window. The cycles ended sooner only where they repeated exactly, or were very slow to integrate. Any others are marked as still changing if their deposit varied by over 5% plus 0.005 atoms a nm² in the last 30, unless they swing. A swing's mean can depend on the time steps. Bare foreign adatoms that are under 1e-20 a site name no solid, unless the face also holds islands of them, or bare carbon chains.", "crowding": "A fragment's binding weakens as in DFT's layers of it, or of one with the same two or more atoms other than H, and steeply beyond the densest, which a small cell can make too sharp for a large ligand. Any other, and NH3, is raised by the layer's spreading pressure times its van der Waals footprint, and if it's volatile by at most its binding. Any attraction in DFT's layers is left out, unless single atoms gather into islands. A gas with a calculated vapour pressure counts as volatile above 1e-4 Pa, a sharp switch that can itself start or stop the growth. Only this cycle's own layers lend their curves, so another cycle on this face may crowd the same fragment differently. A molecule that may lie on top of the layer takes almost no room, so one that evaporates slowly can pile up past a layer. A metal complex's saddle is raised as its reactants are, and any other by the mean of its two sides. There are no hydrogen bonds between unlike species, so NH3 and H2O are hindered too much. In 5678 of our rev-vdW-DF2 calculations of a fragment or a saddle in a layer of another, made after this rule was chosen, the mean rise was 0.52 eV, and 0.80 eV by this rule, whose mean error was 0.50 eV (77% of the rises' mean size). 40% of those layers were of O, CO, Cl or F, and 75% on pure metals. A full layer can jam, since a step's products need their whole size in it, which can give a false lack of growth. Growth can be very sensitive to those sizes: making one residue 7% smaller cut one cycle's a hundredfold, and giving fragments that differ only in H their own sizes, in place of one, moved some onsets by over 200 K, in several functionals alike. The model also assumes that H crowds only H, that bare metal atoms crowd only each other, that a co-reactant's own O, N, halogen, Si, B, Al or Zn species crowd only each other (but for O beside a halide or oxide precursor), and that all the rest crowd each other. In DFT's layers those groups do crowd each other. The assumption stands in for a real layer's defects and for reactions on top of it, so the groups' amounts can add up to more than a real face holds. One further run has a single group. Where a layer was calculated in two cells, and its lone fragment binds more strongly in the wider one than in the narrower, that gain is left out, as is any smaller repulsion."}, "checks_against_measurements": ["This model missed our pass mark against published processes (70% of each outcome right, and temperatures within 50 K, better than guessing their median and 75% in order). So did an earlier version, whose cases guided its changes. It ran at its own doses, on flat faces, and is fitted to no case, but wasn't built blind to any. Growth counted, self-limited or not, at any temperature that the paper tried, unless one foreign solid stayed favoured. The figures are rev-vdW-DF2's. Its new cases are too few for a pass. Of 6 processes that grew the metal, it grew it in 3, but all of those are just old cases with one more dose. In 6 that grew an oxide or a nitride, it grew no metal, but nothing else either. For 7 precursors, its temperatures of decomposition were a mean 219 K from the published ones (42% of the absolute temperature; +162 K with its sign), or 120 K (23%; +40 K) if their carbon can become graphite, against 85 K for guessing their median. Many of the published ones are only upper bounds, and one is disputed. On the old cases, which are no test of the changes, it grew the metal in 19 of the 24 that did (RPBE in 4, and rev-vdW-DF2 in 2 if every adsorbate crowds every other), and wrongly in 3 of the 11 that didn't. It was off by 78 K (16%; +58 K) in 18 lowest reported temperatures of growth, against 47 K for guessing, and by 267 K (50%; +255 K) in 8 of decomposition, or 126 K (24%; +37 K) with graphite, against 86 K. Temperatures outside 50 to 650 °C count as those ends, and without graphite 9 of the 15 precursors didn't decompose below 650 °C. Most of the processes that grew the metal burn the ligands of Ru, Rh or Ir, and none confirms the model's growth from a chloride, or of a silicide or an aluminide.", "Against the tabulated enthalpies of 26 whole reactions of 12 precursors (halides, carbonyls and RuO₄), for each molecule of precursor, the mean absolute error was 1.57 eV (47% of the mean size) in rev-vdW-DF2, 1.59 (47%) in r²SCAN+rVV10, 1.94 (57%) in optB88-vdW and 1.76 (52%) in RPBE. Every one was too far uphill in every method, so the methods' spread doesn't show this error. VASP repeated three of them in all but RPBE, and was a further 0.05 to 0.36 eV uphill (2% to 13% of the error). In rev-vdW-DF2, 93 differences between them of over 0.3 eV (5.1 on average) were 15% off, and 95% had the right sign. So rev-vdW-DF2 missed our pass mark (0.5 eV and 15%). For 3 that burn two precursors' ligands, the mean absolute error was 5.53 eV (8.9% of the mean size) in rev-vdW-DF2, 4.46 (7.1%) in r²SCAN+rVV10, 5.67 (9.1%) in optB88-vdW and 4.88 (7.8%) in RPBE. So rev-vdW-DF2 missed our pass mark (the same).", "Against 15 barriers of small molecules on Ru, Rh, Ir and NiAl, derived from measurements (three are those of functionals that match molecular beams, one of them RPBE), the mean absolute error was 0.41 eV (46% of the mean size) in rev-vdW-DF2, 0.50 (55%) in r²SCAN+rVV10, 0.35 (39%) in optB88-vdW and 0.16 (18%) in RPBE. On average rev-vdW-DF2 put the 7 from the gas 0.56 eV (77%) too low, the 5 splittings on the surface 0.29 eV (31%) too low and the 3 recombinations 0.28 eV (22%) too high. In rev-vdW-DF2, 29 differences between them of over 0.2 eV (0.87 on average) were 58% off, and 86% had the right sign. So rev-vdW-DF2 missed our pass mark (0.2 eV and 25%, with differences under 50% off and 85% right in sign). RPBE met it. Trends between faces are barely tested. No measured case had a halogen, a precursor or a large ligand, or was on Mo or a silicide.", "Against 9 binding energies of H, O and small molecules on Ru, Rh and Ir, derived from measurements, the mean absolute error was 0.33 eV (29% of the mean size) in rev-vdW-DF2, 0.49 (43%) in r²SCAN+rVV10, 0.33 (29%) in optB88-vdW and 0.29 (25%) in RPBE. In rev-vdW-DF2, all of them were too strong. RPBE's error is mostly that of NH₃ and two alkanes, which it binds too weakly or not at all. In rev-vdW-DF2, 7 differences between them of over 0.2 eV (0.61 on average) were 25% off, and 100% had the right sign. So rev-vdW-DF2 missed our pass mark (0.2 eV and 25%, with differences under 50% off and 85% right in sign). Trends between faces are barely tested. No measured case had a halogen, a precursor or a large ligand, or was on Mo or a compound."], "this_network": {"fragments": 100, "steps": {"with a saddle": 133, "with no saddle on their lowest proposed path": 1, "with an estimated top": 1}, "layers": 12}, "how_steps_are_given": "Each functional's list is the reaction energy and the barrier (electronic, in eV), and log10 of the rate constant per second at 200, 300 and 400 °C. All are for the bare face, and count from reactants that lie apart, so crowding changes them. A rate is the constant times each reactant's coverage, and a landing's is for one site at its dose's pressure. The bonds and the prefactor are rev-vdW-DF2's, and the prefactor goes with the electronic barrier at 300 °C. The lists of fastest steps rank only scissions, chosen transfers and desorption, and not additions or most other reverse steps, which may be faster.", "cycle": {"simulation": "rev-vdW-DF2's at 400 °C", "outcome": "no growth of Rh, with solid C favoured", "route": "A closed route for one unit of film, which doesn't run at any useful rate. It's pieced together from the commonest steps in any of that simulation's cycles, with a preference for taking up a co-reactant and for ordinary by-products.", "net": {"reaction": "Rh(acac)(cod)(g) + 1/2 CH3OH(g) → Rh(s) + cod(g) + Hacac(g) + 1/2 HCHO(g)", "electronic energy, and free energy at 200, 300 and 400 °C with each gas at 1 bar, in eV": {"rev-vdW-DF2": [0.52, -0.5, -0.7, -0.88], "r²SCAN+rVV10": [0.74, -0.28, -0.48, -0.66], "optB88-vdW": [0.57, -0.45, -0.65, -0.84], "RPBE": [0.29, -0.74, -0.93, -1.12]}, "agreement": "The functionals agree on the sign at 300 °C, where they differ by up to 0.45 eV, or 65% of its mean size.", "by_other_methods": {"about": "Enthalpy at 298 K, partly from measurement. The gases and the solid's free atoms are in each method, in Gaussians, with rev-vdW-DF2's vibrations. The atoms condense by their elements' measured enthalpies of sublimation (CRC Handbook, 2000), and a compound forms from its elements in rev-vdW-DF2. It has no spin–orbit coupling, whose lowering of a heavy atom would put deposition further downhill. No rate or simulation uses it. Against the tabulated enthalpies of 12 reductions of gaseous halides and oxides by H₂, the mean absolute error was 0.46 eV (20% of the mean size) in ωB97M-V, 0.55 (23%) in ωB97M(2) and 0.35 (15%) in CCSD(T). So ωB97M-V missed our pass mark (0.5 eV and 15%). On the 26 reactions by which the slabs' methods were checked, the mean absolute error was 0.72 eV (21% of the mean size) in ωB97M-V, 0.85 (25%) in ωB97M(2) and 0.32 (9.4%) in CCSD(T). On the 3 that burn ligands, the mean absolute error was 1.68 eV (2.7% of the mean size) in ωB97M-V, 1.68 (2.7%) in ωB97M(2) and 0.32 (2.1%) in CCSD(T) (on the 1 that gave a value). No scored case had Rh or Ir.", "enthalpy_at_25_°C_eV": {"CCSD(T)": 0.44, "ωB97M-V": -0.03, "ωB97M(2)": 0.58}}}, "doses": [{"dose": "Rh(acac)(cod)", "sum": "Rh(acac)(cod)(g) + CCHCHC* → Rh(s) + cod(g) + Hacac(g) + CCHCC*", "steps": [{"step": "Rh(acac)(cod)(g) → Rh(acac)(cod)*", "rev-vdW-DF2": [-3.51, 0.0, 3.7, 3.6, 3.6], "r²SCAN+rVV10": [-4.26, 0.0, 3.7, 3.6, 3.6], "optB88-vdW": [-3.45, 0.0, 3.7, 3.6, 3.6], "RPBE": [-0.16, 0.0, -0.2, -0.6, -0.8]}, {"step": "Rh(acac)(cod)* → Rh(acac)* + cod*", "note": "Its top is the highest of several saddles.", "rev-vdW-DF2": [-0.59, 0.58, 7.3, 8.4, 9.2], "r²SCAN+rVV10": [-0.56, 0.65, 6.5, 7.8, 8.7], "optB88-vdW": [-0.63, 0.45, 8.6, 9.5, 10.2], "RPBE": [-0.93, 0.35, 9.7, 10.4, 10.9], "bonds_at_the_saddle": "Rh–C 2.27 Å", "log10_prefactor": 13.5}, {"step": "cod* → cod(g)", "rev-vdW-DF2": [2.73, 2.73, -10.5, -5.5, -2.0], "r²SCAN+rVV10": [3.17, 3.17, -15.2, -9.4, -5.3], "optB88-vdW": [2.69, 2.69, -10.1, -5.2, -1.7], "RPBE": [0.95, 0.95, 8.3, 10.1, 11.2], "log10_prefactor": 18.5}, {"step": "CCHCHC* → CCHCC* + H*", "rev-vdW-DF2": [0.57, 1.16, 3.1, 5.0, 6.3], "r²SCAN+rVV10": [0.58, 1.22, 2.5, 4.5, 5.9], "optB88-vdW": [0.7, 1.3, 1.6, 3.7, 5.2], "RPBE": [0.71, 1.31, 1.5, 3.6, 5.2], "bonds_at_the_saddle": "C–H 1.64 Å", "log10_prefactor": 15.2}, {"step": "Rh(acac)* + H* → Rh* + Hacac*", "note": "Its top is the highest of several saddles.", "rev-vdW-DF2": [0.27, 1.02, 2.9, 4.7, 6.0], "r²SCAN+rVV10": [0.37, 1.16, 1.5, 3.6, 5.0], "optB88-vdW": [0.28, 1.07, 2.5, 4.4, 5.7], "RPBE": [0.16, 1.08, 2.3, 4.2, 5.5], "bonds_at_the_saddle": "Rh–O 2.01 Å, O–H 1.53 Å", "log10_prefactor": 13.7}, {"step": "Hacac* → Hacac(g)", "rev-vdW-DF2": [2.0, 2.0, -2.4, 1.2, 3.7], "r²SCAN+rVV10": [2.43, 2.43, -6.9, -2.5, 0.5], "optB88-vdW": [2.03, 2.03, -2.6, 1.1, 3.6], "RPBE": [0.49, 0.49, 13.0, 13.1, 13.1], "log10_prefactor": 18.9}, {"step": "Rh* → Rh(s)", "reaction_energy_eV": {"rev-vdW-DF2": -0.4, "r²SCAN+rVV10": -0.39, "optB88-vdW": -0.38, "RPBE": -0.34}}]}, {"dose": "CH3OH", "sum": "CCHCC* + 1/2 CH3OH(g) → CCHCHC* + 1/2 HCHO(g)", "steps": [{"step": "CH3OH(g) → CH3OH*", "times": "1/2", "rev-vdW-DF2": [-0.82, 0.0, 5.2, 5.1, 5.1], "r²SCAN+rVV10": [-0.98, 0.0, 5.2, 5.1, 5.1], "optB88-vdW": [-0.85, 0.0, 5.2, 5.1, 5.1], "RPBE": [-0.2, 0.0, 3.8, 3.7, 3.6]}, {"step": "CH3OH* → CH3O* + H*", "times": "1/2", "rev-vdW-DF2": [-0.51, 0.51, 9.2, 9.9, 10.3], "r²SCAN+rVV10": [-0.6, 0.54, 9.0, 9.6, 10.1], "optB88-vdW": [-0.51, 0.58, 8.6, 9.3, 9.8], "RPBE": [-0.41, 0.71, 7.1, 8.1, 8.8], "bonds_at_the_saddle": "O–H 1.38 Å", "log10_prefactor": 14.4}, {"step": "CH3O* → HCHO* + H*", "times": "1/2", "rev-vdW-DF2": [-0.07, 0.63, 7.6, 8.5, 9.1], "r²SCAN+rVV10": [-0.11, 0.61, 7.8, 8.6, 9.2], "optB88-vdW": [0.01, 0.74, 6.4, 7.4, 8.2], "RPBE": [0.0, 0.74, 6.4, 7.5, 8.2], "bonds_at_the_saddle": "C–H 1.45 Å", "log10_prefactor": 14.0}, {"step": "CCHCC* + H* → CCHCHC*", "rev-vdW-DF2": [-0.57, 0.58, 6.7, 7.8, 8.6], "r²SCAN+rVV10": [-0.58, 0.64, 6.1, 7.3, 8.2], "optB88-vdW": [-0.7, 0.6, 6.5, 7.7, 8.5], "RPBE": [-0.71, 0.6, 6.6, 7.7, 8.5], "bonds_at_the_saddle": "C–H 1.64 Å", "log10_prefactor": 13.0}, {"step": "HCHO* → HCHO(g)", "times": "1/2", "rev-vdW-DF2": [1.44, 1.44, 1.8, 4.4, 6.1], "r²SCAN+rVV10": [1.66, 1.66, -0.6, 2.4, 4.4], "optB88-vdW": [1.42, 1.42, 2.0, 4.5, 6.3], "RPBE": [0.83, 0.83, 8.3, 9.7, 10.7], "log10_prefactor": 17.0}]}]}, "competing_reactions": {"fastest_steps_of_each_reactant_and_ligand": {"Rh(acac)(cod)*": [{"step": "Rh(acac)(cod)* → Rh(cyclo[CCH2CH2CHCHCH2CH2CH])(acac)* + H*", "rev-vdW-DF2": [-0.44, 0.27, 11.4, 11.8, 12.0], "r²SCAN+rVV10": [-0.45, 0.3, 11.1, 11.5, 11.8], "optB88-vdW": [-0.32, 0.26, 11.4, 11.8, 12.1], "RPBE": [-0.3, 0.28, 11.3, 11.7, 12.0], "bonds_at_the_saddle": "C–H 1.59 Å", "log10_prefactor": 14.1}, {"step": "Rh(acac)(cod)* → Rh(cyclo[CH2CH2CHCHCH2CHCHCH])(acac)* + H*", "rev-vdW-DF2": [-0.77, 0.4, 10.0, 10.5, 10.9], "r²SCAN+rVV10": [-0.81, 0.38, 10.2, 10.7, 11.1], "optB88-vdW": [-0.8, 0.51, 8.9, 9.6, 10.2], "RPBE": [-0.84, 0.5, 8.9, 9.7, 10.2], "bonds_at_the_saddle": "C–H 1.46 Å", "log10_prefactor": 14.1}, {"step": "Rh(acac)(cod)* → Rh(cod)* + acac*", "rev-vdW-DF2": [-0.76, 0.23, 9.9, 10.3, 10.6], "r²SCAN+rVV10": [-0.7, 0.29, 9.2, 9.7, 10.1], "optB88-vdW": [-0.8, 0.22, 10.0, 10.4, 10.7], "RPBE": [-1.26, 0.25, 9.7, 10.1, 10.5], "bonds_at_the_saddle": "Rh–O 3.16 Å", "log10_prefactor": 12.3}, {"step": "Rh(acac)(cod)* → Rh(acac)(cod)(g)", "rev-vdW-DF2": [3.51, 3.51, -18.9, -12.2, -7.6], "r²SCAN+rVV10": [4.26, 4.26, -26.8, -18.8, -13.2], "optB88-vdW": [3.45, 3.45, -18.3, -11.7, -7.2], "RPBE": [0.16, 0.16, 13.0, 13.1, 13.1], "log10_prefactor": 18.6}], "CH3OH*": [{"step": "CH3OH* → CH3O* + H*", "values": "as above"}, {"step": "acac* + CH3OH* → Hacac* + CH3O*", "rev-vdW-DF2": [-0.26, 0.34, 9.1, 9.5, 9.8], "r²SCAN+rVV10": [-0.26, 0.33, 9.2, 9.6, 9.9], "optB88-vdW": [-0.23, 0.33, 9.2, 9.6, 9.9], "RPBE": [-0.19, 0.78, 4.4, 5.6, 6.5], "bonds_at_the_saddle": "O–H 1.29 Å, O–H 1.15 Å", "log10_prefactor": 12.5}, {"step": "CH3OH* → CH3OH(g)", "rev-vdW-DF2": [0.82, 0.82, 7.8, 9.1, 10.0], "r²SCAN+rVV10": [0.98, 0.98, 6.0, 7.7, 8.8], "optB88-vdW": [0.85, 0.85, 7.4, 8.8, 9.8], "RPBE": [0.2, 0.2, 13.0, 13.1, 13.1], "log10_prefactor": 16.3}], "acac*": [{"step": "acac* + CH3OH* → Hacac* + CH3O*", "values": "as above"}, {"step": "acac* → CH3C(O)CHC(CH2)O* + H*", "rev-vdW-DF2": [-0.22, 0.56, 7.7, 8.5, 9.0], "r²SCAN+rVV10": [-0.31, 0.52, 8.1, 8.8, 9.3], "optB88-vdW": [-0.15, 0.68, 6.4, 7.4, 8.2], "RPBE": [0.04, 0.82, 4.9, 6.2, 7.1], "bonds_at_the_saddle": "C–H 1.45 Å", "log10_prefactor": 13.4}], "cod*": [{"step": "cod* → cyclo[CH2CH2CHCHCH2CHCHCH]* + H*", "rev-vdW-DF2": [-0.4, 0.34, 10.2, 10.6, 10.9], "r²SCAN+rVV10": [-0.5, 0.29, 10.7, 11.0, 11.2], "optB88-vdW": [-0.35, 0.43, 9.2, 9.8, 10.2], "RPBE": [-0.14, 0.59, 7.5, 8.4, 9.0], "bonds_at_the_saddle": "C–H 1.37 Å", "log10_prefactor": 13.6}, {"step": "cod* → cyclo[CCH2CH2CHCHCH2CH2CH]* + H*", "rev-vdW-DF2": [-0.22, 0.4, 9.7, 10.2, 10.6], "r²SCAN+rVV10": [-0.31, 0.39, 9.8, 10.3, 10.6], "optB88-vdW": [-0.05, 0.56, 8.0, 8.8, 9.4], "RPBE": [0.02, 0.67, 6.9, 7.8, 8.5], "bonds_at_the_saddle": "C–H 1.57 Å", "log10_prefactor": 13.8}, {"step": "cod* → cod(g)", "values": "as above"}]}, "the_precursor_alone": {"about": "One dose and purge of the precursor on the clean face at 400 °C, in rev-vdW-DF2's simulation.", "gases_given_off_less_taken_up_per_nm2": {"H2(g)": 12, "CO(g)": 2.9, "Rh(acac)(cod)(g)": -1.4}, "left_on_each_nm2": {"CCHCC*": 2.7, "CCHC*": 1.1, "C*": 0.86, "C2*": 0.26, "CCHCHC*": 0.12}, "one_of_its_routes": "Rh(acac)(cod)(g) → Rh(s) + 2 CCHCC* + 2 CO(g) + 17/2 H2(g) + 3 C*", "steps": [{"step": "Rh(acac)(cod)(g) → Rh(acac)(cod)*", "values": "as above"}, {"step": "Rh(acac)(cod)* → Rh(cyclo[CCH2CH2CHCHCH2CH2CH])(acac)* + H*", "values": "as above"}, {"step": "Rh(cyclo[CCH2CH2CHCHCH2CH2CH])(acac)* → Rh(acac)* + cyclo[CCH2CH2CHCHCH2CH2CH]*", "rev-vdW-DF2": [-0.37, 0.07, 11.8, 11.9, 12.0], "r²SCAN+rVV10": [-0.42, 0.08, 11.7, 11.9, 12.0], "optB88-vdW": [-0.36, 0.06, 11.9, 12.1, 12.1], "RPBE": [-0.62, 0.04, 12.2, 12.3, 12.3], "bonds_at_the_saddle": "Rh–C 2.47 Å", "log10_prefactor": 12.6}, {"step": "cyclo[CCH2CH2CHCHCH2CH2CH]* → cyclo[CCH2CH2CHCHCHCH2CH]* + H*", "rev-vdW-DF2": [-0.31, 0.43, 9.3, 10.0, 10.4], "r²SCAN+rVV10": [-0.32, 0.47, 9.0, 9.7, 10.2], "optB88-vdW": [-0.29, 0.49, 8.8, 9.5, 10.0], "RPBE": [-0.15, 0.58, 7.8, 8.7, 9.3], "bonds_at_the_saddle": "C–H 1.46 Å", "log10_prefactor": 13.8}, {"step": "cyclo[CCH2CH2CHCHCHCH2CH]* → cyclo[CCCH2CH2CHCHCHCH2]* + H*", "rev-vdW-DF2": [-0.58, 0.37, 10.1, 10.6, 11.0], "r²SCAN+rVV10": [-0.76, 0.28, 11.1, 11.4, 11.7], "optB88-vdW": [-0.51, 0.46, 9.1, 9.8, 10.3], "RPBE": [-0.33, 0.65, 7.1, 8.2, 8.9], "bonds_at_the_saddle": "C–H 1.50 Å", "log10_prefactor": 13.9}, {"step": "cyclo[CCCH2CH2CHCHCHCH2]* → cyclo[CCCH2CH2CCHCHCH2]* + H*", "rev-vdW-DF2": [0.28, 0.83, 6.3, 7.5, 8.3], "r²SCAN+rVV10": [0.26, 0.84, 6.2, 7.5, 8.3], "optB88-vdW": [0.42, 0.99, 4.6, 6.1, 7.2], "RPBE": [0.66, 1.23, 2.1, 4.0, 5.4], "bonds_at_the_saddle": "C–H 1.62 Å", "log10_prefactor": 14.8}, {"step": "cyclo[CCCH2CH2CCHCHCH2]* → cyclo[CCCH2CHCCHCHCH2]* + H*", "rev-vdW-DF2": [-0.13, 0.61, 7.7, 8.7, 9.3], "r²SCAN+rVV10": [-0.19, 0.63, 7.5, 8.5, 9.2], "optB88-vdW": [-0.06, 0.69, 6.9, 8.0, 8.8], "RPBE": [-0.01, 0.71, 6.7, 7.8, 8.6], "bonds_at_the_saddle": "C–H 1.59 Å", "log10_prefactor": 14.1}, {"step": "Rh(acac)* → Rh(CH3C(O)CHC(CH2)O)* + H*", "rev-vdW-DF2": [-0.56, 0.42, 9.5, 10.0, 10.4], "r²SCAN+rVV10": [-0.66, 0.42, 9.6, 10.1, 10.5], "optB88-vdW": [-0.5, 0.51, 8.6, 9.3, 9.8], "RPBE": [-0.29, 0.55, 8.2, 9.0, 9.5], "bonds_at_the_saddle": "C–H 1.44 Å", "log10_prefactor": 13.8}, {"step": "Rh(CH3C(O)CHC(CH2)O)* → Rh* + CH3C(O)CHC(CH2)O*", "rev-vdW-DF2": [0.36, 1.07, 2.0, 4.0, 5.3], "r²SCAN+rVV10": [0.38, 1.02, 2.5, 4.3, 5.7], "optB88-vdW": [0.37, 1.06, 2.1, 4.0, 5.4], "RPBE": [0.27, 1.01, 2.6, 4.5, 5.8], "bonds_at_the_saddle": "Rh–O 3.00 Å", "log10_prefactor": 13.3}, {"step": "cyclo[CCCH2CHCCHCHCH2]* → cyclo[CCCH2CHCCCHCH2]* + H*", "rev-vdW-DF2": [-0.33, 0.27, 10.9, 11.3, 11.6], "r²SCAN+rVV10": [-0.38, 0.26, 11.0, 11.4, 11.6], "optB88-vdW": [-0.3, 0.31, 10.5, 11.0, 11.3], "RPBE": [-0.32, 0.29, 10.7, 11.1, 11.4], "bonds_at_the_saddle": "C–H 1.58 Å", "log10_prefactor": 13.7}, {"step": "cyclo[CCCH2CHCCCHCH2]* → CCHCH2CCCH2CHC*", "rev-vdW-DF2": [-0.37, 0.92, 4.0, 5.6, 6.8], "r²SCAN+rVV10": [-0.47, 0.91, 4.1, 5.7, 6.9], "optB88-vdW": [-0.29, 0.95, 3.6, 5.4, 6.6], "RPBE": [-0.28, 0.92, 3.9, 5.6, 6.8], "bonds_at_the_saddle": "C–C 1.94 Å", "log10_prefactor": 13.7}, {"step": "CH3C(O)CHC(CH2)O* → CH2C(O)CHC(CH2)O* + H*", "rev-vdW-DF2": [-0.23, 0.53, 8.3, 9.0, 9.6], "r²SCAN+rVV10": [-0.37, 0.48, 8.8, 9.4, 9.9], "optB88-vdW": [-0.19, 0.59, 7.7, 8.5, 9.2], "RPBE": [0.18, 0.84, 5.0, 6.4, 7.3], "bonds_at_the_saddle": "C–H 1.42 Å", "log10_prefactor": 13.7}, {"step": "CH2C(O)CHC(CH2)O* → CH2C(O)CHC(CH)O* + H*", "rev-vdW-DF2": [-0.08, 0.58, 8.1, 9.0, 9.6], "r²SCAN+rVV10": [-0.18, 0.55, 8.4, 9.3, 9.8], "optB88-vdW": [0.03, 0.69, 6.9, 8.0, 8.8], "RPBE": [0.11, 0.78, 6.0, 7.3, 8.1], "bonds_at_the_saddle": "C–H 1.61 Å", "log10_prefactor": 14.1}, {"step": "CCHCH2CCCH2CHC* → CCHCH2CCCHCHC* + H*", "rev-vdW-DF2": [-0.51, 0.56, 8.4, 9.3, 9.9], "r²SCAN+rVV10": [-0.62, 0.53, 8.8, 9.6, 10.1], "optB88-vdW": [-0.47, 0.63, 7.6, 8.6, 9.3], "RPBE": [-0.52, 0.56, 8.4, 9.3, 9.9], "bonds_at_the_saddle": "C–H 1.52 Å", "log10_prefactor": 14.2}, {"step": "CH2C(O)CHC(CH)O* → CH2C(O)CHC(C)O* + H*", "rev-vdW-DF2": [-0.25, 0.59, 8.3, 9.2, 9.8], "r²SCAN+rVV10": [-0.29, 0.62, 8.0, 9.0, 9.6], "optB88-vdW": [-0.18, 0.69, 7.2, 8.3, 9.1], "RPBE": [-0.32, 0.57, 8.6, 9.4, 10.0], "bonds_at_the_saddle": "C–H 1.46 Å", "log10_prefactor": 14.4}, {"step": "CCHCH2CCCHCHC* → CCH2CHC* + CCHCHC*", "rev-vdW-DF2": [-0.07, 1.6, -3.7, -0.7, 1.4], "r²SCAN+rVV10": [-0.24, 1.55, -3.2, -0.3, 1.7], "optB88-vdW": [0.0, 1.69, -4.6, -1.5, 0.7], "RPBE": [-0.09, 1.65, -4.2, -1.1, 1.0], "bonds_at_the_saddle": "C–C 1.97 Å", "log10_prefactor": 13.4}, {"step": "CH2C(O)CHC(C)O* → CHC(O)CHC(C)O* + H*", "rev-vdW-DF2": [0.17, 0.86, 5.3, 6.6, 7.6], "r²SCAN+rVV10": [0.09, 0.85, 5.4, 6.7, 7.7], "optB88-vdW": [0.29, 0.99, 4.0, 5.6, 6.7], "RPBE": [0.39, 1.09, 2.9, 4.7, 6.0], "bonds_at_the_saddle": "C–H 1.61 Å", "log10_prefactor": 14.2}, {"step": "CHC(O)CHC(C)O* → CC(O)CHC(C)O* + H*", "rev-vdW-DF2": [-0.59, 0.54, 9.0, 9.8, 10.4], "r²SCAN+rVV10": [-0.66, 0.52, 9.1, 9.9, 10.4], "optB88-vdW": [-0.49, 0.62, 8.1, 9.0, 9.7], "RPBE": [-0.63, 0.51, 9.3, 10.0, 10.6], "bonds_at_the_saddle": "C–H 1.53 Å", "log10_prefactor": 14.5}, {"step": "CC(O)CHC(C)O* → CHC(C)O* + CCO*", "rev-vdW-DF2": [0.15, 1.38, 0.2, 2.7, 4.5], "r²SCAN+rVV10": [0.2, 1.6, -2.2, 0.8, 2.8], "optB88-vdW": [0.11, 1.29, 1.1, 3.5, 5.1], "RPBE": [-0.28, 1.0, 4.3, 6.1, 7.3], "bonds_at_the_saddle": "C–C 1.95 Å", "log10_prefactor": 14.8}, {"step": "CCH2CHC* → CCHCHC* + H*", "rev-vdW-DF2": [-0.33, 0.63, 8.0, 8.9, 9.6], "r²SCAN+rVV10": [-0.41, 0.62, 8.1, 9.0, 9.6], "optB88-vdW": [-0.25, 0.74, 6.9, 8.0, 8.7], "RPBE": [-0.19, 0.75, 6.7, 7.8, 8.6], "bonds_at_the_saddle": "C–H 1.41 Å", "log10_prefactor": 14.4}, {"step": "CHC(C)O* → CCO* + CH*", "rev-vdW-DF2": [-0.44, 0.91, 4.3, 5.9, 7.1], "r²SCAN+rVV10": [-0.55, 0.96, 3.8, 5.5, 6.7], "optB88-vdW": [-0.31, 1.03, 3.0, 4.9, 6.2], "RPBE": [-0.28, 1.11, 2.2, 4.2, 5.6], "bonds_at_the_saddle": "C–C 1.88 Å", "log10_prefactor": 13.9}, {"step": "CCHCHC* → CCHCC* + H*", "times": "2", "values": "as above"}, {"step": "CCO* → CO* + C*", "times": "2", "rev-vdW-DF2": [-0.96, 0.45, 8.7, 9.5, 10.1], "r²SCAN+rVV10": [-1.08, 0.47, 8.5, 9.4, 10.0], "optB88-vdW": [-0.93, 0.45, 8.7, 9.5, 10.1], "RPBE": [-1.0, 0.44, 8.8, 9.6, 10.2], "bonds_at_the_saddle": "C–C 1.90 Å", "log10_prefactor": 13.5}, {"step": "CO* → CO(g)", "times": "2", "rev-vdW-DF2": [2.17, 2.17, -6.7, -2.8, -0.1], "r²SCAN+rVV10": [2.37, 2.37, -8.8, -4.5, -1.6], "optB88-vdW": [2.11, 2.11, -6.1, -2.3, 0.3], "RPBE": [1.76, 1.76, -2.3, 0.9, 3.0], "log10_prefactor": 16.3}, {"step": "CH* → C* + H*", "rev-vdW-DF2": [-0.16, 0.72, 6.8, 7.9, 8.7], "r²SCAN+rVV10": [-0.24, 0.72, 6.8, 7.9, 8.7], "optB88-vdW": [-0.09, 0.81, 5.8, 7.1, 8.0], "RPBE": [-0.11, 0.77, 6.2, 7.5, 8.3], "bonds_at_the_saddle": "C–H 1.37 Å", "log10_prefactor": 14.2}, {"step": "2 H* → H2*, with no saddle by assumption", "times": "17/2", "note": "Many starts of H2* fell apart as they relaxed on the learned potential PET-MAD, so the simulation lets it split and rejoin with no saddle, beside any path that has one. DFT didn't test that.", "reaction_energy_eV": {"rev-vdW-DF2": 0.54, "r²SCAN+rVV10": 0.6, "optB88-vdW": 0.52, "RPBE": 0.48}}, {"step": "H2* → H2(g)", "times": "17/2", "rev-vdW-DF2": [0.59, 0.59, 8.3, 9.3, 10.0], "r²SCAN+rVV10": [0.75, 0.75, 6.5, 7.8, 8.7], "optB88-vdW": [0.52, 0.52, 9.0, 9.8, 10.4], "RPBE": [0.38, 0.38, 10.5, 11.1, 11.5], "log10_prefactor": 14.4}, {"step": "Rh* → Rh(s)", "values": "as above"}]}, "by_thermodynamics": {"about": "Each reactant's most favourable overall reaction by itself or with the film, whatever its rate, among the calculated solids and this network's gases, by rev-vdW-DF2's free energy at 300 °C.", "Rh(acac)(cod)": {"reaction": "Rh(acac)(cod)(g) → Rh(s) + 29/4 C(s) + CO2(g) + 19/4 CH4(g)", "electronic energy, and free energy at 200, 300 and 400 °C with each gas at 1 bar, in eV": {"rev-vdW-DF2": [-4.42, -7.87, -8.51, -9.13], "r²SCAN+rVV10": [-4.42, -7.87, -8.51, -9.14], "optB88-vdW": [-4.48, -7.93, -8.57, -9.19], "RPBE": [-4.36, -7.81, -8.45, -9.07]}, "agreement": "The functionals agree on the sign at 300 °C, where they differ by up to 0.12 eV, or 1% of its mean size."}, "CH3OH": {"reaction": "CH3OH(g) → 1/4 CO2(g) + 3/4 CH4(g) + 1/2 H2O(g)", "electronic energy, and free energy at 200, 300 and 400 °C with each gas at 1 bar, in eV": {"rev-vdW-DF2": [-0.68, -0.99, -1.04, -1.09], "r²SCAN+rVV10": [-0.7, -1.01, -1.06, -1.11], "optB88-vdW": [-0.68, -0.99, -1.04, -1.1], "RPBE": [-0.78, -1.09, -1.15, -1.2]}, "agreement": "The functionals agree on the sign at 300 °C, where they differ by up to 0.11 eV, or 10% of its mean size."}}, "decomposition_in_the_gas": {"method": "Single points in Gaussian bases in our DFT code, on PBE0-D3(BJ) structures, for the single steps that a search with the learned potential OrbMol-v2 found likeliest. Saddles have transition-state theory's rates, and bonds that break without one a ceiling, from rejoining at every collision. The rates are for 10 Pa of the vapour in 100 Pa of N2, and are forward ones alone, so less is lost where the products rejoin. Surfaces, chains and routes of several steps aren't counted, and can be far faster. Against 5 measured rates of silanes' and aluminium alkyls' eliminations at high pressure, the rates were off by a mean factor of 18.1 in ωB97M-V, 19.8 in PBE0-D3(BJ) and 86.0 in r²SCAN-D4. As free-energy barriers, in ωB97M-V, 8 differences between them of over 0.2 eV (0.68 on average) were 29% off, and 100% had the right sign. So ωB97M-V missed our pass mark (tenfold, with differences under 50% off and 85% right in sign). No transition metal's rate was checked, nor the slowing at low pressure. These rates aren't in the simulation.", "Rh(acac)(cod)": {"fastest_at_400_°C": "Rh(acac)(cod) → Rh(CH3)(cod) + CH3C(O)CHCO", "doubts": ["A cyclic diene can pass its hydrogens to the metal and on to another ligand, or lose them as H2, in several steps, which the total lacks."], "log10 of a ceiling on the calculated channels' forward rate per second at 200, 300 and 400 °C": {"ωB97M-V": [-12.1, -6.2, -2.0], "PBE0-D3(BJ)": [-12.2, -6.2, -2.1], "r²SCAN-D4": [-12.0, -6.1, -1.9], "ωB97M(2)": [-13.1, -7.0, -2.7], "CCSD(T)": [-12.6, -6.6, -2.4]}}, "CH3OH": {"fastest_at_400_°C": "CH3OH → CH3 + OH", "log10 of a ceiling on the calculated channels' forward rate per second at 200, 300 and 400 °C": {"ωB97M-V": [-27.2, -20.1, -15.0], "PBE0-D3(BJ)": [-26.3, -19.3, -14.4], "r²SCAN-D4": [-24.5, -17.9, -13.2], "ωB97M(2)": [-27.5, -20.3, -15.2], "CCSD(T)": [-26.8, -19.7, -14.8]}}}}, "simulated_growth": {"about": "Simulated every 25 °C. Growth is the metal's atoms a nm² in the last cycle, and counts from 0.15. It's unlimited, as in chemical vapour deposition, if it's over 30 or if a dose of the precursor by itself still deposits over a quarter as much after 200 to 1,900 s of it, on the shared steps, which lack any traps or routes that this cycle's add. That deposit may then still be changing, by tenfold or more. What one reactant deposits otherwise is named at about that share, and etching is a net loss of the metal. Such rates assume an endless supply of gas. Self-limited growth needn't be saturated, since the cycle may clear the residues that stop a reactant by itself. A window is where growth is self-limited, the metal's share of the deposit is within 9 at.% of the film's, the precursor doesn't go on depositing with its residues, and no foreign solid is named. One is named only if it's favoured at the end of every dose (in unlimited growth, of the precursor's), among the elements and the incomplete set of compounds, nearly all binary, that were calculated. The face also has to hold over one atom a nm² of each of its foreign elements, even if only in whole ligands, so a solid may be favoured within a window too. Of several, the one that gains most for each of its atoms is named, though another may be more stable. Where the cycles swing, and no solid passes that test in all of them, one that passes it in over half of them is named. All four functionals put every checked deposition from a halide, a carbonyl or RuO4 too far uphill, by about half of its enthalpy's mean size, so a lack of growth, or etching, may be false even where they agree.", "doubt": "In the model all sites are alike, and each fragment and top has the best place that was found, so on this face every site can act as the step's edge, and the terraces have no paths of their own. As the precursor lands, a ligand already lets go of much of its hold on the metal, so its binding includes that, and its first barriers aren't those of the whole molecule. Whether a search finds such a form is partly chance, and can make similar precursors' binding differ by over 2 eV. The precursor's carbon has no sink in the model's main runs, so any that stays shuts the face, and limits the growth by assumption. A lack of deposition by the precursor alone, or a window's upper end, is therefore no sign that it's stable. In the other limit, if its carbon can also become graphite with no barrier, which may be too easy, the precursor alone first goes on depositing at 275 °C in rev-vdW-DF2. Only bare C atoms and chains become graphite, so any other fragments can jam the face, and delay that by over 100 K. Near or below the simulated amounts of C*, DFT's layers rebuild the face or react, so their saturation is unsure, and a real face may go on reacting.", "rev-vdW-DF2": {"outcomes": {"50 to 650 °C": "no growth of Rh, with solid C favoured"}, "°C": [100, 150, 200, 250, 300, 350, 400], "Rh in a cycle": [0, 0, 0, 0, 0, 0, 0], "Rh from the precursor alone, with no sink for its carbon": [0, 0, 0, 0, 0, 0, 0], "Rh from the precursor alone, if its residues can form solids, and its carbon graphite, with no barrier": [0, 0, 0, 0, 3.1, 3.8, 12], "C left in broken ligands by its first dose": [18, 17, 17, 17, 16, 16, 16], "at_400_°C_where_the_cycles_give_no_growth": {"left_on_each_nm2": {"CCHCC*": 2.6, "CCHC*": 1.2, "C*": 0.85, "C2*": 0.25}, "most_limiting_step": "The face is still slowly filling with C, of which the doses remove less than they bring."}}, "r²SCAN+rVV10": {"outcomes": {"50 to 650 °C": "no growth of Rh, with solid C favoured"}, "°C": [100, 150, 200, 250, 300, 350, 400], "Rh in a cycle": [0, 0, 0, 0, 0, 0, 0], "Rh from the precursor alone, with no sink for its carbon": [0, 0, 0, 0, 0, 0, 0], "Rh from the precursor alone, if its residues can form solids, and its carbon graphite, with no barrier": [0, 0.012, 0, 0, 0, 2.5, 5.1], "C left in broken ligands by its first dose": [18, 18, 16, 16, 16, 16, 16], "at_400_°C_where_the_cycles_give_no_growth": {"left_on_each_nm2": {"CCHCHC*": 1.7, "CCHC*": 1.5, "CCHCC*": 1.3, "C*": 0.47}}}, "optB88-vdW": {"outcomes": {"50 to 650 °C": "no growth of Rh, with solid C favoured"}, "°C": [100, 150, 200, 250, 300, 350, 400], "Rh in a cycle": [0, 0, 0, 0, 0, 0, 0], "Rh from the precursor alone, with no sink for its carbon": [0, 0, 0, 0, 0, 0, 0], "Rh from the precursor alone, if its residues can form solids, and its carbon graphite, with no barrier": [0, 0, 0, 0.66, 2.9, 4.4, 6.0], "where_the_layer_swings_from_cycle_to_cycle_so_that_the_last_ones'_mean_is_given": "625 to 650 °C", "C left in broken ligands by its first dose": [18, 18, 18, 17, 17, 17, 16], "at_400_°C_where_the_cycles_give_no_growth": {"left_on_each_nm2": {"CCHC*": 2.2, "CCHCC*": 1.6, "C*": 0.75, "CCHCHC*": 0.49}, "most_limiting_step": "Rh(acac)(cod)* → Rh(cod)* + acac*, in the dose and purge of Rh(acac)(cod). Its barrier on the bare face is 0.22 eV. Made ten times faster both ways, it raises the growth a few cycles later from 1.7e-06 to 1.7e-05, the most of 51 tried that pile up no residue. Over the last 20 of 200 more cycles the mean growth is 2.2e-05 with that haste, and 3.7e-06 without."}}, "RPBE": {"outcomes": {"50 to 650 °C": "no growth of Rh, with solid C favoured"}, "°C": [100, 150, 200, 250, 300, 350, 400], "Rh in a cycle": [0, 0, 0, 0, 0, 0, 0], "Rh from the precursor alone, with no sink for its carbon": [0, 0, 0, 0, 0, 0, 0], "Rh from the precursor alone, if its residues can form solids, and its carbon graphite, with no barrier": [0, 0.0066, 0.0087, 0.011, 0.015, 0.019, 0.024], "C left in broken ligands by its first dose": [3.1, 1.9, 1.6, 1.1, 1.1, 1.1, 1.1], "at_400_°C_where_the_cycles_give_no_growth": {"left_on_each_nm2": {"C*": 2.0, "C2*": 1.5, "Rh*": 0.079}, "most_limiting_step": "The face is still slowly filling with C, of which the doses remove less than they bring."}}, "rev-vdW-DF2, if every adsorbate crowds every other": {"50 to 650 °C": "no growth of Rh, with solid C favoured"}}, "one_simulated_cycle": {"about": "Cycle 100 of rev-vdW-DF2's simulation at 400 °C, on each nm². Only the largest amounts are given.", "doses": [{"dose": "Rh(acac)(cod)", "gases_given_off_less_taken_up": {"H2(g)": 0.041}, "left_after_its_purge": {"CCHCC*": 2.8, "CCHC*": 1.1, "C*": 0.85, "C2*": 0.27, "CCHCHC*": 0.096}}, {"dose": "CH3OH", "gases_given_off_less_taken_up": {"H2(g)": 4.2, "CH3OH(g)": -3.6, "HCHO(g)": 3.1, "CO(g)": 0.56}, "left_after_its_purge": {"CCHCC*": 2.6, "CCHC*": 1.2, "C*": 0.85, "C2*": 0.25, "CCHCHC*": 0.14}}]}, "simulated_window_up_to_400_°C": {"rev-vdW-DF2": "none", "r²SCAN+rVV10": "none", "optB88-vdW": "none", "RPBE": "none", "agreement": "No functional has one.", "rev-vdW-DF2, if every adsorbate crowds every other": "none"}}